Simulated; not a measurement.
{"formula": "PtSnTe", "space_group": "Pca2_1", "property": "point defect", "of": {"defect": "Sn vacancy"}, "method": {"name": "HSE06 supercell at one k-point, with the atoms held where r²SCAN left them after a search in PBEsol, and corrected for its size", "program": "VASP 6.6.1, with our DFT code for the band gap and the permittivities, and pydefect 0.10.1 for the correction", "known_error": "This sort of defect wasn't checked systematically, but donors' levels deeper than 0.1 eV were 0.3 eV from measured ones on average, and anion vacancies' 0.5 eV; those tests had no host whose gap r²SCAN closes."}, "notes": ["Charges from +2 to −2 were calculated, in a supercell of 48 atoms whose images lie 11.3 Å apart. There, at one mean-value k-point, away from Γ, VASP relaxed 14 defect structures with PBEsol, and then, with r²SCAN, the best at each charge that the defect held. A relaxation stops, often at its first step in the second functional, once it is predicted to gain under 4 meV more in the first or 8 meV in the second, and that gain is counted. One that runs out of steps may have up to 50 meV left. The size correction (after Kumagai and Oba) uses a static permittivity of 29 to 30 by axis, from our DFT code's perturbation theory with r²SCAN. That functional gives this crystal a direct gap of only 0.25 eV, so the permittivity is a rough one, from a coarse k-mesh that avoids the points of high symmetry.", "This method has missed carriers that trap themselves on low-spin Co in its oxides, so it may miss one on Pt here, and a level near a band edge may in truth be deeper.", "Each charge's spin was chosen at a k-point that splits degenerate levels, and in PBEsol unless another came close there, so a higher one may be the true one."], "caution": "Some of these results are doubtful; see the notes after them.", "values": {"host_band_gap_eV": 0.17, "stable_charges": null, "transition_levels": [{"charges": "+1/0", "above_valence_band_eV": null, "below_conduction_band_eV": null}]}, "structure": {"cell": {"a": 6.542, "b": 6.567, "c": 6.528}, "sites": [["Pt", "4a", 0.0043, 0.2452, 0], ["Sn", "4a", 0.1286, 0.1189, 0.37], ["Te", "4a", 0.1247, 0.6287, 0.1229]], "relaxed_in": "r²SCAN", "starting_structure": "a calculated one from the Materials Cloud three-dimensional crystals database, as copied in the data set Massive Atomic Diversity"}, "ground_state": {"method": "r²SCAN", "program": "our DFT code", "energy_above_hull_meV_per_atom": 0, "magnetic_order": "none"}, "notes_on_the_results": {"notes": ["VASP then ran HSE06 on four of the defect's structures and on the perfect cell, with the atoms held. Those are the states that were stable in r²SCAN or might become so, and the hybrid hasn't tested any other charge. The valence-band top is the perfect cell's highest level, moved by r²SCAN's step from its k-point to the true top, and the gap of 0.2 eV is HSE06's by our DFT code. Spin–orbit coupling is left out, and may narrow that gap by up to a few tenths of an eV.", "A carrier is widely spread in the hybrid. In so small a cell its exchange with itself and the size correction then make its level too deep, so that isn't settled.", "As the Fermi level rises through the gap, the defect's charge seems to go from +1 to 0. (+1/0) isn't settled, and came out 0.01 eV above the valence-band top and 0.16 eV below the conduction-band bottom. No negative state was found to be stable in the gap (though the crossing (0/−1) lies only 0.05 eV inside the conduction band).", "Counting from the valence-band top, the study from r²SCAN's energies, in the same gap, has (0/−1) at 0.10 eV.", "At a charge of 0, with two unpaired electrons and 60% of the atoms' spin on two Pt and two Te, its 3 nearest Pt (at first 2.68 Å away) move about 0.15 Å outwards, and its nearest Te (at first 2.87 Å away) moves about 0.35 Å inwards. At a charge of +1, with one unpaired electron and 53% of the atoms' spin on one Pt and one Te, its 3 nearest Pt (at first 2.68 Å away) move about 0.15 Å outwards, and its nearest Te (at first 2.87 Å away) moves about 0.4 Å inwards.", "At a charge of +1 a carrier has a wide orbital, which in so small a cell gains up to 0.12 eV too much by exchange with itself, so it may be bound that much less.", "Another form of this crystal is 4 meV per atom lower, so this one may be unstable to a distortion that this supercell can't hold.", "The remaining notes are on the crystal's structure and ground state.", "Without spin–orbit coupling, a narrow gap in r²SCAN of a compound of Sb, Te, Hg or Tl can be too wide as well as too narrow."]}, "run_times": {"this_property": ["Our DFT code, r²SCAN single point (12 atoms, 36 k-points): 12 s on 4 vCPUs (AMD EPYC).", "Our DFT code, HSE06 single point with band energies, 3 runs (12 atoms, 54 k-points): from 5.0 min (bands at 6 k-points) to 7.9 min (bands at 9 k-points) on 16 vCPUs (Intel Xeon), summing to 20 min.", "Our DFT code, HSE06 single point (12 atoms, 54 k-points): 2.0 min on 16 vCPUs (Intel Xeon).", "Our DFT code, r²SCAN single point with band energies (12 atoms, 5×5×5 k-mesh, bands at 4 k-points): 37 s on 4 vCPUs (Intel Xeon).", "Our DFT code, r²SCAN DFPT permittivity and Born charges with their ground state (12 atoms, 36 k-points): 6.2 min on 16 vCPUs (Intel Xeon).", "Our DFT code, r²SCAN DFPT Γ-point phonons with their ground state (12 atoms, 36 k-points): 28 min on 16 vCPUs (Intel Xeon).", "pydefect, finite-size charge corrections, 17 runs: 2 to 3 s each on 4 vCPUs, summing to 36 s.", "Its runs, timed or not, include those on the perfect crystal, and the semilocal search for the defect's structures."]}}